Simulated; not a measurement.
{"formula": "C10H10Cl2CuN2", "space_group": "P2_1/c", "property": "magnetic ground state among collinear orders", "method": {"name": "r²SCAN+rVV10", "program": "dft", "known_error": "On insulators without a U in our tests, it told rightly whether a magnet has a net moment or is an antiferromagnet in 124 of 135, missed measured ordered moments by 0.4 μB on average, and gave an order to 9 of 22 that really have none. Its competing phases and elements may have used any of our builds. Put on one zero, their energies agreed within 0.13 meV per atom in nine of ten, but about one magnetic run in fifty ended in another state."}, "notes": ["The moments are spins alone, and a site's is that within a sphere whose radius is about 0.4 of its atom's shortest bond.", "r²SCAN binds monovalent Cu in halides too weakly against divalent Cu and the metal, by 0.3 to 0.5 eV for each Cu atom in our tests against measurement. So it makes the real CuCl, CuBr and CuI unstable, and halides with less Cu too stable.", "Without a U, the gap in r²SCAN+rVV10 of a compound with moments on an open d shell can be several times too narrow."], "caution": "Some of these results are doubtful; see the notes after them.", "structure": {"cell": {"a": 3.738, "b": 8.433, "c": 17.158, "beta": 101.01}, "sites": [["N", "4e", 0.0672, 0.1713, 0.0814], ["H", "4e", 0.1231, 0.0561, 0.3968], ["H", "4e", 0.1615, 0.0082, 0.7439], ["H", "4e", 0.1734, 0.6603, 0.9982], ["H", "4e", 0.3091, 0.0155, 0.1672], ["H", "4e", 0.3921, 0.2183, 0.2766], ["Cu", "2a", 0, 0, 0], ["C", "4e", 0.0206, 0.5618, 0.88], ["C", "4e", 0.0495, 0.6806, 0.9367], ["C", "4e", 0.1391, 0.0975, 0.6979], ["C", "4e", 0.2226, 0.1372, 0.1565], ["C", "4e", 0.2663, 0.2502, 0.7163], ["Cl", "4e", 0.3139, 0.1477, 0.9219]], "relaxed_in": "r²SCAN+rVV10", "starting_structure": "a measured one from the Crystallography Open Database"}, "values": {"magnetic_order": "antiferromagnetic", "kind_of_order_is_decided_in_this_method": true, "net_moment_μB_per_formula_unit": 0.0, "site_moments_μB": {"N": [0.05, -0.05], "Cu": [0.61, -0.61], "Cl": [0.09, -0.09]}, "list_of_orders": [{"order": "the ground state's order (spins opposed in all of the Cu–Cu pairs at 3.74 Å, all at 8.43 Å and half at 9.56 Å)", "energy_meV_per_magnetic_atom": -4.1}, {"order": "spins opposed in all of the Cu–Cu pairs at 3.74 Å, none at 8.43 Å and all at 9.56 Å", "energy_meV_per_magnetic_atom": -4.0}, {"order": "spins opposed in all of the Cu–Cu pairs at 3.74 Å, none at 8.43 Å and half at 9.56 Å", "energy_meV_per_magnetic_atom": -3.9}, {"order": "spins opposed in all of the Cu–Cu pairs at 3.74 Å, none at 8.43 Å and none at 9.56 Å", "energy_meV_per_magnetic_atom": -3.7}, {"order": "parallel spins", "energy_meV_per_magnetic_atom": 0}]}, "ground_state": {"method": "r²SCAN+rVV10", "program": "dft", "energy_above_hull_meV_per_atom": 238}, "notes_on_the_results": {"notes": ["By their coarse meshes of k-points, the list's energies can be several meV off.", "Spins are opposed in all of the Cu–Cu pairs at 3.74 Å. The spins form alternating (1 1 −1) layers, 3.4 Å apart.", "This is the lowest state found from nine collinear starts. The list's distances and energies, per Cu, are from rougher runs with fewer k-points, on the structure relaxed from parallel spins. With the full k-points, and relaxed only where that promised a gain, this state lies 4.1 meV per Cu below parallel spins. Relaxing this order promised next to no gain, so its structure is the one to which the parallel start relaxed. The list leaves out further states, from −0.4 up."]}}